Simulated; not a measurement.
{"formula": "MgHg3Te4", "space_group": "P-43m", "property": "point defect", "of": {"defect": "interstitial H"}, "method": {"name": "r²SCAN+rVV10 supercell at one k-point, searched from several starting structures in PBEsol, corrected for its size, and set against HSE06's band edges", "program": "VASP 6.6.1, with our DFT code for the band edges and the permittivity, and pydefect 0.10.1 for the correction", "known_error": "Hydrogen's levels were 0.07 eV from measured ones on average in eight semiconductors; formation energies were 0.5 eV off for Schottky and Frenkel pairs, nearly all in halides, and a like calculation of neutral oxygen vacancies was 0.8 eV off."}, "notes": ["H₂ is taken as no richer than at 1000 K and 1 bar, and all else is at 0 K.", "Only its likeliest places were calculated, so a lower one may have been missed. Only the nearest neighbours are listed, so longer bonds may be left out.", "The remaining notes are on the crystal's structure and ground state.", "The ground state's two gaps alone don't show whether spin–orbit coupling has inverted the bands.", "With spin–orbit coupling a gap in r²SCAN+rVV10 is usually too narrow, unless the bands are inverted, so it needn't be nearer the real one than the gap without."], "caution": "Some of these results are doubtful; see the notes after them.", "structure": {"cell": {"a": 6.504}, "sites": [["Mg", "1a", 0, 0, 0], ["Hg", "3c", 0, 0.5, 0.5], ["Te", "4e", 0.2473, 0.2473, 0.2473]], "relaxed_in": "r²SCAN+rVV10", "starting_structure": "a calculated one, made by putting other elements into a structure from the Materials Project or the Crystallography Open Database and relaxing it with the learned potential PET-OMat"}, "values": {"host_band_gap_eV": 0.77, "stable_charges": [1, 0], "transition_levels": [{"charges": "+1/0", "above_valence_band_eV": 0.76, "below_conduction_band_eV": 0.0, "kind": "shallow donor"}], "formation_energy_with_fermi_level_at_valence_band_top_eV": {"+1": 1.09, "0": 1.85, "-1": 2.96}, "formation_energy_with_fermi_level_in_mid_gap_eV": 1.47, "growth_for_these_energies": {"favours_the_defect": "most", "chemical_potentials_from_elements_at_0_K_eV": {"H": -0.71}, "in_equilibrium_with": ["H₂ gas at 1000 K and 1 bar"]}}, "ground_state": {"method": "r²SCAN+rVV10", "program": "our DFT code", "energy_above_hull_meV_per_atom": 13, "magnetic_order": "none"}, "notes_on_the_results": {"notes": ["Charges from +1 to −1 were calculated, in a supercell of 48 atoms whose images lie 11.3 Å apart. There, at one mean-value k-point, away from Γ, VASP relaxed ten defect structures with PBEsol, and then, with r²SCAN+rVV10, the best at each charge that the defect held. A relaxation stops, often at its first step in the second functional, once it is predicted to gain under 4 meV more in the first or 8 meV in the second, and that gain is counted. One that runs out of steps may have up to 50 meV left. The size correction (after Kumagai and Oba) uses a static permittivity of 16.8, from our DFT code's perturbation theory with r²SCAN. That functional gives this crystal a direct gap of only 0.40 eV, so the permittivity is a rough one, from a coarse k-mesh that avoids the points of high symmetry.", "Aligned by the mean electrostatic potential, HSE06's valence-band top lies 0.21 eV below r²SCAN+rVV10's, and its conduction-band bottom 0.19 eV above r²SCAN+rVV10's, whose gap is 0.36 eV with the supercell's settings. These values leave out spin–orbit coupling, which narrows the ground state's gap by 0.24 eV. Unless it is said below, a deep level stays put while those edges move, so its depth changes by that edge's shift.", "The level (+1/0) is shallow: no deeper state of its electron was found by a search that began in PBEsol, and a hydrogen-like model with a calculated band mass of 0.07 free-electron masses binds it by under 0.01 eV. No negative state was found to be stable in the gap (though the crossing (+1/−1) lies only 0.17 eV inside the conduction band).", "At a charge of +1, it has 1 Te at 1.68 Å.", "At a charge of −1 it or the atoms near it can rearrange, but the best such structure that was found misses being stable by 0.34 eV where it comes nearest: it has 1 Hg at 1.80 Å and 1 Mg at 1.94 Å, and one Hg atom has moved 1.2 Å towards it.", "Another form of this crystal is 1 meV per atom lower, so this one may be unstable to a distortion that this supercell can't hold.", "The remaining notes are on the crystal's structure and ground state.", "In r²SCAN+rVV10, a gap as narrow as this crystal's is often half the real one, or less."]}, "run_times": {"this_property": ["Our DFT code, r²SCAN single point, 2 runs (8 atoms): 5 s (32 k-points) and 10 s (128 k-points) on 4 vCPUs (Intel Xeon 6975P-C).", "Our DFT code, r²SCAN single point with band energies, 3 runs (8 atoms, 5×5×5 k-mesh): from 7 s (bands at 4 k-points) to 26 s (bands at 36 k-points) on 4 vCPUs, summing to 45 s.", "Our DFT code, HSE06 single point with band energies (8 atoms, 54 k-points, bands at 1 k-point): 41 s on 16 vCPUs (AMD EPYC).", "Our DFT code, r²SCAN DFPT permittivity and Born charges with their ground state (8 atoms, 32 k-points): 5.0 min on 4 vCPUs (Intel Xeon 6975P-C).", "Our DFT code, r²SCAN DFPT Γ-point phonons with their ground state (8 atoms, 32 k-points): 13 min on 4 vCPUs (Intel Xeon 6975P-C).", "pydefect, finite-size charge corrections, 16 runs: 2 to 3 s each on 4 vCPUs (AMD EPYC), summing to 46 s.", "Its runs, timed or not, include those on the perfect crystal, and any on an element, but not those behind its hull of competing phases."]}}